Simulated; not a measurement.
{"formula": "Y4Rh2Pt", "space_group": "R-3m", "property": "plasma frequency and Fermi velocity", "method": {"name": "r²SCAN", "program": "The DFT code and BoltzTraP2 26.3.1", "known_error": "In our tests on 28 metals, its plasma frequencies missed the measured ones by 13% in the median and were mostly too high, most of all in the magnets Fe and FeSn, at 1.7 and 2.6 times the measured."}, "notes": ["BoltzTraP2 interpolated the bands from 144 irreducible k-points. The sums over the Fermi surface are at 300 K, without spin–orbit coupling. The plasma frequency is Drude's, unscreened. All electrons are taken to have one mean free path λ, which isn't calculated. Correlations that make electrons heavier are left out."], "values": {"plasma_frequency_eV": 4.0, "rms_fermi_velocity_1e5_m_per_s": 5.55, "resistivity_times_mean_free_path_1e-16_ohm_m2": 17.5, "lowest_plasma_frequency_eV": 3.85, "highest_plasma_frequency_eV": 4.07, "resistivity_times_mean_free_path_along_best_axis_1e-16_ohm_m2": 17.1, "resistivity_times_mean_free_path_along_worst_axis_1e-16_ohm_m2": 18.3}, "structure": {"cell": {"a": 4.819, "c": 23.831}, "sites": [["Y", "6c", 0, 0, 0.1259], ["Y", "6c", 0, 0, 0.3769], ["Rh", "6c", 0, 0, 0.2507], ["Pt", "3a", 0, 0, 0]], "relaxed_in": "r²SCAN", "starting_structure": "a calculated one from the Alexandria database"}, "ground_state": {"method": "r²SCAN", "program": "dft", "energy_above_hull_meV_per_atom": 39, "magnetic_order": "none"}, "notes_on_the_results": {"notes": ["The plasma frequency is 4.07 eV in the ab plane and 3.85 along c, with a root mean square of 4.00. On their own k-mesh, these sums have 0.45 states per eV and atom at the Fermi level.", "The resistivity times λ is 17.1 × 10⁻¹⁶ Ω m² in the ab plane and 18.3 along c, with a harmonic mean of 17.5."]}, "run_times": {"this_property": ["r²SCAN single point with band energies, 2 runs (7 atoms, 256 k-points): 12 s (bands at 58 k-points) and 15 s (bands at 144 k-points) on 4 vCPUs (AMD EPYC).", "r²SCAN single point with band energies (7 atoms, 256 k-points, bands at 320 k-points): 9 s on 16 vCPUs (AMD EPYC).", "BoltzTraP2, band interpolation and Boltzmann transport, 2 runs (7 atoms, 4 bands): 4 s (58 irreducible k-points) and 5 s (144 irreducible k-points) on 4 vCPUs (AMD EPYC).", "Together these used 4.8 vCPU-minutes."]}}